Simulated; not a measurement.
{"formula": "Ba4SnF10", "space_group": "I4/m", "property": "lattice thermal conductivity", "of": {"temperature_K": 300}, "method": {"name": "harmonic phonons by finite displacements in r²SCAN", "program": "Our DFT code for the forces and phonopy 4.13 for the interpolation, with our own scripts for the force constants and sums", "known_error": "In our tests of r²SCAN, 11 of 136 crystals with a measured structure had an imaginary mode, and in 7 crystals whose lowest mode was at 20i to 73i cm⁻¹, VASP's lay within 9 cm⁻¹ of it."}, "notes": ["Wavevectors q are in the reciprocal axes of the conventional cell.", "The values leave out spin–orbit coupling.", "The remaining notes are on the crystal's structure and ground state.", "The gap of a halide in r²SCAN is typically 25 to 35% too narrow, by our tests."], "caution": "Some of these results are doubtful; see the notes after them.", "values": {"conductivity_W_per_m_K": null}, "structure": {"cell": {"a": 9.671, "c": 6.123}, "sites": [["Ba", "8h", 0.2023, 0.3993, 0], ["Sn", "2a", 0, 0, 0], ["F", "4d", 0, 0.5, 0.25], ["F", "16i", 0.097, 0.1936, 0.2411]], "relaxed_in": "r²SCAN", "starting_structure": "a calculated one from the Alexandria database"}, "ground_state": {"method": "r²SCAN", "program": "our DFT code", "energy_above_hull_meV_per_atom": 53, "magnetic_order": "none"}, "notes_on_the_results": {"notes": ["No conductivity was calculated, since the Boltzmann equation needs every phonon to be real.", "There are imaginary modes at 4 of the 4 wavevectors that were calculated. The lowest calculated mode is 93i cm⁻¹ at q = (1/2, 0, 1/2). It has 61% of its kinetic energy on F and 38% on Sn. F moves furthest. So the crystal would distort at 0 K, unless zero-point motion prevents it. Heat can make such a structure stable, which harmonic phonons can't show."]}, "run_times": {"this_property": ["Our DFT code, r²SCAN single point, 60 runs: from 13 s (15 atoms, 32 k-points) to 33 s (30 atoms, 16 k-points) on 4 vCPUs (AMD EPYC), summing to 27 min.", "Our DFT code, r²SCAN DFPT permittivity and Born charges with their ground state (15 atoms, 32 k-points, further k-points of its own for the field's response): 10 s on 16 vCPUs (AMD EPYC).", "phonopy, phonon spectrum and thermal properties from given force constants (15 atoms): 5 s on 4 vCPUs (AMD EPYC).", "phonopy, phonon density of states from given force constants (15 atoms): 3 s on 4 vCPUs (AMD EPYC).", "Together these used 1.8 vCPU-hours."]}}